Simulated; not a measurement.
{"material": "monolayer ZrSe₃ on W(100)", "family": "contacts to monolayer semiconductors", "design": {"channel": "ZrSe3", "contact": "W", "face": "(100)"}, "system": "monolayer ZrSe₃ on W(100)", "channel": "ZrSe₃", "contact": "W", "contact_structure": "bcc", "contact_face": "(100)", "method": "One unstrained sheet on a slab of the contact, relaxed in r²SCAN+rVV10 by our DFT code, with 0.1 eV of Gaussian smearing, from a structure that the learned potential PET-MAD had chosen and relaxed. The free sheet's HSE06 band edges, with spin–orbit shifts from r²SCAN in VASP, are placed by the electrostatic potential at the sheet's innermost atoms. The values are the cells' weighted mean.", "check_against_measurements": {"summary": "Against published spectra of 18 monolayers on clean conductors (such as those of Bruix et al.), hole barriers were 0.20 eV off (root mean square, and 0.64 at worst), and the change from one channel to another 0.13 eV off, while three monolayer transistors' electron barriers (Xing et al. and Liu et al.) were 0.16 to 0.63 eV under the calculated ones. The change from one contact to another is much less sure: in those spectra it was 0.23 eV off, no better than predicting no change (0.20), and in devices, mostly of thicker flakes that were calculated as one sheet, it was 0.34 eV off against 0.42, a gain that rests on one laboratory's series, with only 5 of 14 large calculated changes measured at half their size or more. One more measured contact gave no result, as its relaxation didn't settle. A later comparison, with one spectrum each of MoSSe, WSSe, PtTe₂, phosphorene, arsenene and PbI₂ (such as that of Sakano et al.), was worse: their hole barriers were 0.38 eV off (0.73 for phosphorene), and a change of channel 0.41 eV, against 0.73 for predicting none. Beyond those, only the dichalcogenides of Mo and W, PtSe₂, InSe and GaSe were compared. The other properties, the metallic compounds and most of the other contacts weren't.", "properties": {"electron barrier": {"bar": "missed, with an error of 0.23 eV in a change of contact in spectra, against 0.20 for predicting no change, though it met the bar in devices and, over all the spectra, for a change of channel", "least_change_taken_as_resolved": "0.45 eV"}, "hole barrier": {"bar": "missed, with an error of 0.23 eV in a change of contact in spectra, against 0.20 for predicting no change, though it met the bar in devices and, over all the spectra, for a change of channel", "least_change_taken_as_resolved": "0.45 eV"}}, "failed": {"a barrier's change between two contacts, against spectra": "an error in a change of 0.23 eV, against a bar of 0.40 and 0.20 for predicting no change, though it beat that against devices"}}, "limits": "This is an ideal, clean and static contact to an undoped sheet, unlike a metal that is evaporated straight onto one. The free sheet's edges are moved rigidly, which leaves out the contact's screening of the gap and the mixing of their states. Barriers read from transistors can be far lower. Only pure Fe, Co and Ni have spin, and no charge density wave is looked for, though a contact's free top layer can relax into one. The sheet can shift one thin slab's work function by up to about 0.3 eV.", "caution": "Some of these results are doubtful; see the notes after them.", "definitions": "The electron barrier is the sheet's conduction edge less the Fermi level, and the hole barrier the Fermi level less its valence edge. The spacing is between the two facing planes of atoms. The work of separation parts the two without letting either relax.", "free_sheet": {"structure": "ZrSe₃ type", "lattice_A": [3.761, 5.448], "ionisation_energy_eV": 5.752, "electron_affinity_eV": 4.528}, "values": {"electron_barrier_eV": 0.164, "hole_barrier_eV": 1.06, "work_function_of_slab_underside_eV": 4.194, "vacuum_level_change_on_adding_sheet_eV": 1.081, "rigid_work_of_separation_J_per_m2": 4.645, "spacing_between_outer_planes_A": 1.895}, "cells": [{"contact_thickness": "6 planes", "contact_strains": [0.0411, -0.0153], "area_A2": 122.95, "weight": 0.5, "values": {"electron_barrier_eV": 0.126, "hole_barrier_eV": 1.098, "work_function_of_slab_underside_eV": 4.196, "vacuum_level_change_on_adding_sheet_eV": 0.93, "rigid_work_of_separation_J_per_m2": 4.605, "spacing_between_outer_planes_A": 1.897}, "largest_force_eV_per_A": 0.039, "structure_from_learned_potential": {"cell_A": [[7.522, 5.448, 0.0], [-7.522, 10.897, 0.0], [0.0, 0.0, 30.03]], "symbols": ["Zr", "Zr", "Se", "Se", "Se", "Se", "Se", "Se", "Zr", "Zr", "Se", "Se", "Se", "Se", "Se", "Se", "Zr", "Zr", "Se", "Se", "Se", "Se", "Se", "Se", "Zr", "Zr", "Se", "Se", "Se", "Se", "Se", "Se", "Zr", "Zr", "Se", "Se", "Se", "Se", "Se", "Se", "Zr", "Zr", "Se", "Se", "Se", "Se", "Se", "Se", "W", "W", "W", "W", "W", "W", "W", "W", "W", "W", "W", "W", "W", "W", "W", "W", "W", "W", "W", "W", "W", "W", "W", "W", "W", "W", "W", "W", "W", "W", "W", "W", "W", "W", "W", "W", "W", "W", "W", "W", "W", "W", "W", "W", "W", "W", "W", "W", "W", "W", "W", "W", "W", "W", "W", "W", "W", "W", "W", "W", "W", "W", "W", "W", "W", "W", "W", "W", "W", "W", "W", "W"], "positions_A": [[-3.736, 16.394, 21.356], [-1.666, 19.093, 18.593], [-3.148, 18.087, 16.668], [-1.88, 17.577, 23.008], [-4.202, 20.576, 16.643], [-1.851, 20.617, 22.973], [-3.765, 19.11, 20.311], [-1.891, 21.796, 19.394], [-3.764, 21.802, 21.398], [-1.879, 24.566, 18.347], [-3.315, 23.017, 16.644], [-1.857, 22.986, 22.987], [-4.384, 25.499, 16.668], [-1.904, 26.024, 22.966], [-3.765, 24.494, 20.312], [-1.951, 27.199, 19.33], [-0.04, 10.885, 21.356], [1.656, 13.611, 18.596], [0.014, 12.174, 16.91], [1.842, 12.082, 22.985], [-0.2, 14.868, 16.727], [1.864, 15.12, 22.996], [-0.21, 13.628, 20.401], [1.833, 16.318, 19.39], [-0.007, 16.352, 21.417], [1.978, 19.131, 18.253], [0.195, 17.823, 16.725], [1.898, 17.49, 23.03], [-0.028, 20.524, 16.905], [1.905, 20.648, 22.961], [0.199, 19.078, 20.4], [1.941, 21.851, 19.327], [0.033, 21.819, 21.356], [1.872, 24.483, 18.345], [-0.01, 23.103, 16.747], [1.893, 23.017, 22.979], [0.008, 25.946, 16.747], [1.851, 26.058, 22.976], [-0.002, 24.527, 20.295], [1.885, 27.258, 19.394], [3.723, 16.308, 21.356], [5.533, 19.016, 18.256], [3.71, 17.578, 16.722], [5.605, 17.496, 22.97], [3.805, 20.564, 16.724], [5.61, 20.654, 23.02], [3.756, 19.076, 20.297], [5.679, 21.836, 19.39], [0.0, 0.003, 14.638], [3.759, 2.728, 14.671], [0.519, 3.106, 14.656], [-2.613, 3.554, 14.709], [4.289, 5.797, 14.643], [1.217, 6.397, 14.54], [-1.842, 6.809, 14.658], [-4.909, 7.346, 14.707], [1.842, 9.536, 14.659], [-1.216, 9.955, 14.538], [-4.292, 10.554, 14.643], [-0.519, 13.245, 14.657], [5.636, 4.087, 13.169], [1.888, 1.362, 13.168], [-1.277, 1.798, 13.182], [3.119, 7.721, 13.179], [2.461, 4.518, 13.159], [-0.658, 4.974, 13.187], [-3.76, 5.45, 13.202], [0.662, 11.372, 13.188], [0.001, 8.174, 13.113], [-3.116, 8.627, 13.179], [-6.242, 9.1, 13.182], [-2.459, 11.829, 13.161], [3.761, 2.724, 11.525], [7.522, 5.448, 11.525], [4.388, 5.902, 11.525], [1.254, 6.356, 11.525], [0.627, 3.178, 11.525], [5.015, 9.08, 11.525], [1.88, 9.534, 11.525], [-1.254, 9.988, 11.525], [-1.88, 6.81, 11.525], [2.507, 12.713, 11.525], [-0.627, 13.167, 11.525], [-4.388, 10.442, 11.525], [1.88, 1.362, 10.03], [-1.88, 14.983, 10.03], [2.507, 4.54, 10.03], [-0.627, 4.994, 10.03], [6.268, 7.264, 10.03], [3.134, 7.718, 10.03], [0.0, 8.172, 10.03], [-3.134, 8.626, 10.03], [3.761, 10.896, 10.03], [0.627, 11.35, 10.03], [-2.507, 11.805, 10.03], [-6.268, 9.08, 10.03], [0.0, 0.0, 8.359], [3.761, 2.724, 8.359], [0.627, 3.178, 8.359], [-2.507, 3.632, 8.359], [4.388, 5.902, 8.359], [1.254, 6.356, 8.359], [-1.88, 6.81, 8.359], [-5.015, 7.264, 8.359], [1.88, 9.534, 8.359], [-1.254, 9.988, 8.359], [-4.388, 10.442, 8.359], [-0.627, 13.167, 8.359], [-1.88, 14.983, 7.0], [1.88, 1.362, 7.0], [6.268, 7.264, 7.0], [3.134, 7.718, 7.0], [2.507, 4.54, 7.0], [-0.627, 4.994, 7.0], [3.761, 10.896, 7.0], [0.627, 11.35, 7.0], [0.0, 8.172, 7.0], [-3.134, 8.626, 7.0], [-6.268, 9.08, 7.0], [-2.507, 11.805, 7.0]]}, "structure_after_dft": {"cell_A": [[7.522, 5.448, 0.0], [-7.522, 10.897, 0.0], [0.0, 0.0, 30.03]], "symbols": ["Zr", "Zr", "Se", "Se", "Se", "Se", "Se", "Se", "Zr", "Zr", "Se", "Se", "Se", "Se", "Se", "Se", "Zr", "Zr", "Se", "Se", "Se", "Se", "Se", "Se", "Zr", "Zr", "Se", "Se", "Se", "Se", "Se", "Se", "Zr", "Zr", "Se", "Se", "Se", "Se", "Se", "Se", "Zr", "Zr", "Se", "Se", "Se", "Se", "Se", "Se", "W", "W", "W", "W", "W", "W", "W", "W", "W", "W", "W", "W", "W", "W", "W", "W", "W", "W", "W", "W", "W", "W", "W", "W", "W", "W", "W", "W", "W", "W", "W", "W", "W", "W", "W", "W", "W", "W", "W", "W", "W", "W", "W", "W", "W", "W", "W", "W", "W", "W", "W", "W", "W", "W", "W", "W", "W", "W", "W", "W", "W", "W", "W", "W", "W", "W", "W", "W", "W", "W", "W", "W"], "positions_A": [[-3.765, 16.401, 21.294], [-1.974, 19.111, 18.8], [-3.359, 17.974, 16.838], [-1.884, 17.593, 22.94], [-4.108, 20.662, 16.636], [-1.806, 20.665, 23.005], [-4.01, 19.108, 20.354], [-1.887, 21.795, 19.4], [-3.742, 21.841, 21.424], [-1.687, 24.703, 18.104], [-3.43, 23.187, 16.689], [-1.802, 23.014, 22.98], [-3.958, 25.876, 16.99], [-1.84, 26.168, 22.927], [-3.403, 24.599, 20.374], [-1.743, 27.337, 19.3], [0.113, 10.965, 21.359], [2.092, 13.664, 18.784], [0.674, 12.966, 16.779], [1.945, 12.272, 22.923], [-1.456, 15.338, 16.2], [1.994, 15.11, 22.877], [0.018, 13.707, 20.423], [1.841, 16.436, 19.318], [0.092, 16.407, 21.447], [1.726, 19.179, 18.367], [1.705, 17.572, 16.101], [2.008, 17.718, 22.872], [-0.515, 19.823, 16.825], [1.958, 20.547, 22.839], [0.095, 19.105, 20.443], [1.894, 21.824, 19.242], [0.065, 21.848, 21.338], [1.793, 24.464, 18.078], [-0.109, 22.912, 16.76], [1.905, 23.132, 22.869], [0.156, 26.211, 16.752], [1.895, 26.008, 22.938], [0.052, 24.571, 20.182], [1.984, 27.333, 19.375], [3.807, 16.428, 21.279], [5.924, 19.064, 18.315], [5.099, 17.444, 16.129], [5.696, 17.619, 22.89], [2.496, 20.82, 16.076], [5.64, 20.693, 22.975], [3.832, 19.132, 20.076], [5.76, 21.828, 19.366], [0.053, 0.042, 14.555], [3.612, 2.588, 14.629], [0.694, 3.18, 14.626], [-2.499, 3.596, 14.742], [4.313, 5.748, 14.689], [1.221, 6.343, 14.636], [-1.85, 6.88, 14.727], [-5.056, 7.276, 14.688], [1.86, 9.49, 14.712], [-1.226, 10.018, 14.655], [-4.24, 10.554, 14.693], [-0.725, 13.237, 14.664], [5.613, 4.075, 13.131], [1.894, 1.357, 13.097], [-1.272, 1.798, 13.172], [3.128, 7.718, 13.197], [2.483, 4.546, 13.128], [-0.656, 5.014, 13.2], [-3.759, 5.451, 13.224], [0.653, 11.355, 13.206], [-0.001, 8.183, 13.173], [-3.109, 8.624, 13.192], [-6.237, 9.1, 13.172], [-2.476, 11.794, 13.122], [3.761, 2.724, 11.572], [7.522, 5.448, 11.572], [4.388, 5.902, 11.572], [1.254, 6.356, 11.572], [0.627, 3.178, 11.572], [5.015, 9.08, 11.572], [1.88, 9.534, 11.572], [-1.254, 9.988, 11.572], [-1.88, 6.81, 11.572], [2.507, 12.713, 11.572], [-0.627, 13.167, 11.572], [-4.388, 10.442, 11.572], [1.88, 1.362, 10.058], [-1.88, 14.983, 10.058], [2.507, 4.54, 10.058], [-0.627, 4.994, 10.058], [6.268, 7.264, 10.058], [3.134, 7.718, 10.058], [0.0, 8.172, 10.058], [-3.134, 8.626, 10.058], [3.761, 10.896, 10.058], [0.627, 11.35, 10.058], [-2.507, 11.805, 10.058], [-6.268, 9.08, 10.058], [0.0, 0.0, 8.43], [3.761, 2.724, 8.43], [0.627, 3.178, 8.43], [-2.507, 3.632, 8.43], [4.388, 5.902, 8.43], [1.254, 6.356, 8.43], [-1.88, 6.81, 8.43], [-5.015, 7.264, 8.43], [1.88, 9.534, 8.43], [-1.254, 9.988, 8.43], [-4.388, 10.442, 8.43], [-0.627, 13.167, 8.43], [-1.88, 14.983, 7.067], [1.88, 1.362, 7.067], [6.268, 7.264, 7.067], [3.134, 7.718, 7.067], [2.507, 4.54, 7.067], [-0.627, 4.994, 7.067], [3.761, 10.896, 7.067], [0.627, 11.35, 7.067], [0.0, 8.172, 7.067], [-3.134, 8.626, 7.067], [-6.268, 9.08, 7.067], [-2.507, 11.805, 7.067]]}}, {"contact_thickness": "7 planes", "contact_strains": [0.0411, -0.0153], "area_A2": 122.95, "weight": 0.5, "values": {"electron_barrier_eV": 0.202, "hole_barrier_eV": 1.022, "work_function_of_slab_underside_eV": 4.192, "vacuum_level_change_on_adding_sheet_eV": 1.232, "rigid_work_of_separation_J_per_m2": 4.684, "spacing_between_outer_planes_A": 1.894}, "largest_force_eV_per_A": 0.081, "structure_from_learned_potential": {"cell_A": [[7.522, 5.448, 0.0], [-7.522, 10.897, 0.0], [0.0, 0.0, 31.59]], "symbols": ["Zr", "Zr", "Se", "Se", "Se", "Se", "Se", "Se", "Zr", "Zr", "Se", "Se", "Se", "Se", "Se", "Se", "Zr", "Zr", "Se", "Se", "Se", "Se", "Se", "Se", "Zr", "Zr", "Se", "Se", "Se", "Se", "Se", "Se", "Zr", "Zr", "Se", "Se", "Se", "Se", "Se", "Se", "Zr", "Zr", "Se", "Se", "Se", "Se", "Se", "Se", "W", "W", "W", "W", "W", "W", "W", "W", "W", "W", "W", "W", "W", "W", "W", "W", "W", "W", "W", "W", "W", "W", "W", "W", "W", "W", "W", "W", "W", "W", "W", "W", "W", "W", "W", "W", "W", "W", "W", "W", "W", "W", "W", "W", "W", "W", "W", "W", "W", "W", "W", "W", "W", "W", "W", "W", "W", "W", "W", "W", "W", "W", "W", "W", "W", "W", "W", "W", "W", "W", "W", "W", "W", "W", "W", "W", "W", "W", "W", "W", "W", "W", "W", "W"], "positions_A": [[-3.735, 16.395, 22.919], [-1.667, 19.096, 20.158], [-3.144, 18.093, 18.231], [-1.88, 17.579, 24.57], [-4.2, 20.581, 18.209], [-1.851, 20.617, 24.541], [-3.764, 19.112, 21.877], [-1.889, 21.797, 20.962], [-3.764, 21.802, 22.965], [-1.871, 24.567, 19.914], [-3.309, 23.018, 18.21], [-1.856, 22.986, 24.554], [-4.394, 25.495, 18.23], [-1.905, 26.023, 24.533], [-3.762, 24.494, 21.877], [-1.948, 27.197, 20.893], [-0.039, 10.883, 22.924], [1.655, 13.612, 20.168], [0.02, 12.173, 18.477], [1.842, 12.082, 24.551], [-0.206, 14.869, 18.291], [1.867, 15.122, 24.558], [-0.214, 13.628, 21.967], [1.833, 16.317, 20.954], [-0.007, 16.354, 22.98], [1.974, 19.134, 19.814], [0.196, 17.823, 18.286], [1.9, 17.492, 24.59], [-0.035, 20.528, 18.468], [1.908, 20.648, 24.527], [0.201, 19.08, 21.963], [1.94, 21.852, 20.891], [0.034, 21.818, 22.923], [1.876, 24.483, 19.909], [-0.011, 23.107, 18.308], [1.895, 23.016, 24.545], [0.015, 25.948, 18.31], [1.851, 26.058, 24.544], [0.003, 24.525, 21.862], [1.885, 27.258, 20.962], [3.725, 16.308, 22.918], [5.532, 19.012, 19.818], [3.707, 17.575, 18.288], [5.606, 17.494, 24.536], [3.805, 20.568, 18.291], [5.612, 20.656, 24.582], [3.754, 19.076, 21.858], [5.679, 21.839, 20.953], [-0.002, 0.002, 16.211], [3.758, 2.728, 16.244], [0.52, 3.104, 16.228], [-2.607, 3.559, 16.283], [4.288, 5.794, 16.215], [1.23, 6.405, 16.112], [-1.837, 6.812, 16.231], [-4.911, 7.344, 16.281], [1.84, 9.536, 16.232], [-1.226, 9.95, 16.111], [-4.291, 10.556, 16.217], [-0.52, 13.247, 16.23], [5.636, 4.087, 14.723], [1.889, 1.362, 14.722], [-1.274, 1.798, 14.737], [3.123, 7.723, 14.734], [2.465, 4.519, 14.714], [-0.654, 4.976, 14.742], [-3.759, 5.451, 14.757], [0.659, 11.372, 14.744], [0.002, 8.175, 14.67], [-3.119, 8.626, 14.734], [-6.244, 9.099, 14.738], [-2.462, 11.828, 14.717], [3.761, 2.724, 13.121], [7.522, 5.448, 13.121], [4.388, 5.902, 13.121], [1.254, 6.356, 13.121], [0.627, 3.178, 13.121], [5.015, 9.08, 13.121], [1.88, 9.534, 13.121], [-1.254, 9.988, 13.121], [-1.88, 6.81, 13.121], [2.507, 12.713, 13.121], [-0.627, 13.167, 13.121], [-4.388, 10.442, 13.121], [1.88, 1.362, 11.554], [-1.88, 14.983, 11.554], [2.507, 4.54, 11.554], [-0.627, 4.994, 11.554], [6.268, 7.264, 11.554], [3.134, 7.718, 11.554], [0.0, 8.172, 11.554], [-3.134, 8.626, 11.554], [3.761, 10.896, 11.554], [0.627, 11.35, 11.554], [-2.507, 11.805, 11.554], [-6.268, 9.08, 11.554], [0.0, 0.0, 10.016], [3.761, 2.724, 10.016], [0.627, 3.178, 10.016], [-2.507, 3.632, 10.016], [4.388, 5.902, 10.016], [1.254, 6.356, 10.016], [-1.88, 6.81, 10.016], [-5.015, 7.264, 10.016], [1.88, 9.534, 10.016], [-1.254, 9.988, 10.016], [-4.388, 10.442, 10.016], [-0.627, 13.167, 10.016], [-1.88, 14.983, 8.37], [1.88, 1.362, 8.37], [6.268, 7.264, 8.37], [3.134, 7.718, 8.37], [2.507, 4.54, 8.37], [-0.627, 4.994, 8.37], [3.761, 10.896, 8.37], [0.627, 11.35, 8.37], [0.0, 8.172, 8.37], [-3.134, 8.626, 8.37], [-6.268, 9.08, 8.37], [-2.507, 11.805, 8.37], [3.761, 2.724, 7.0], [7.522, 5.448, 7.0], [4.388, 5.902, 7.0], [1.254, 6.356, 7.0], [0.627, 3.178, 7.0], [5.015, 9.08, 7.0], [1.88, 9.534, 7.0], [-1.254, 9.988, 7.0], [-1.88, 6.81, 7.0], [-5.015, 7.264, 7.0], [-0.627, 13.167, 7.0], [-4.388, 10.442, 7.0]]}, "structure_after_dft": {"cell_A": [[7.522, 5.448, 0.0], [-7.522, 10.897, 0.0], [0.0, 0.0, 31.59]], "symbols": ["Zr", "Zr", "Se", "Se", "Se", "Se", "Se", "Se", "Zr", "Zr", "Se", "Se", "Se", "Se", "Se", "Se", "Zr", "Zr", "Se", "Se", "Se", "Se", "Se", "Se", "Zr", "Zr", "Se", "Se", "Se", "Se", "Se", "Se", "Zr", "Zr", "Se", "Se", "Se", "Se", "Se", "Se", "Zr", "Zr", "Se", "Se", "Se", "Se", "Se", "Se", "W", "W", "W", "W", "W", "W", "W", "W", "W", "W", "W", "W", "W", "W", "W", "W", "W", "W", "W", "W", "W", "W", "W", "W", "W", "W", "W", "W", "W", "W", "W", "W", "W", "W", "W", "W", "W", "W", "W", "W", "W", "W", "W", "W", "W", "W", "W", "W", "W", "W", "W", "W", "W", "W", "W", "W", "W", "W", "W", "W", "W", "W", "W", "W", "W", "W", "W", "W", "W", "W", "W", "W", "W", "W", "W", "W", "W", "W", "W", "W", "W", "W", "W", "W"], "positions_A": [[-3.758, 16.245, 22.887], [-1.973, 18.929, 20.375], [-3.496, 17.716, 18.53], [-1.899, 17.517, 24.466], [-4.115, 20.423, 18.199], [-1.861, 20.409, 24.511], [-4.036, 18.96, 21.902], [-1.904, 21.627, 20.952], [-3.732, 21.693, 22.998], [-1.744, 24.592, 19.637], [-3.373, 22.938, 18.226], [-1.827, 22.952, 24.514], [-4.15, 25.61, 18.37], [-1.82, 25.884, 24.459], [-3.428, 24.436, 21.908], [-1.825, 27.193, 20.838], [0.052, 10.804, 22.937], [2.055, 13.534, 20.358], [0.558, 12.865, 18.367], [1.916, 12.092, 24.492], [-1.692, 15.11, 17.688], [1.967, 14.952, 24.496], [-0.006, 13.543, 22.01], [1.878, 16.264, 20.942], [0.053, 16.239, 23.052], [1.758, 19.038, 19.988], [1.374, 17.368, 17.85], [1.977, 17.529, 24.488], [-0.739, 19.825, 18.28], [1.93, 20.414, 24.433], [0.092, 18.946, 22.005], [1.826, 21.677, 20.857], [-0.001, 21.687, 22.954], [1.759, 24.35, 19.705], [-0.088, 22.858, 18.31], [1.894, 22.966, 24.437], [0.134, 26.142, 18.308], [1.877, 25.873, 24.492], [-0.006, 24.43, 21.737], [1.952, 27.19, 20.934], [3.816, 16.239, 22.928], [5.866, 18.934, 19.964], [5.02, 17.336, 17.689], [5.669, 17.521, 24.446], [2.432, 20.631, 17.732], [5.613, 20.423, 24.465], [3.791, 18.976, 21.698], [5.78, 21.657, 20.914], [-0.05, -0.037, 16.125], [3.932, 2.865, 16.19], [0.735, 3.095, 16.236], [-2.457, 3.614, 16.255], [4.215, 5.741, 16.264], [1.251, 6.301, 16.205], [-1.85, 6.86, 16.277], [-5.006, 7.321, 16.315], [1.859, 9.482, 16.27], [-1.235, 10.013, 16.207], [-4.332, 10.653, 16.272], [-0.729, 13.153, 16.201], [5.641, 4.095, 14.637], [1.906, 1.379, 14.664], [-1.273, 1.793, 14.716], [3.114, 7.711, 14.735], [2.478, 4.539, 14.646], [-0.642, 4.988, 14.748], [-3.763, 5.456, 14.773], [0.648, 11.34, 14.74], [-0.002, 8.162, 14.723], [-3.127, 8.636, 14.751], [-6.247, 9.103, 14.721], [-2.492, 11.796, 14.662], [3.761, 2.724, 13.138], [7.522, 5.448, 13.138], [4.388, 5.902, 13.138], [1.254, 6.356, 13.138], [0.627, 3.178, 13.138], [5.015, 9.08, 13.138], [1.88, 9.534, 13.138], [-1.254, 9.988, 13.138], [-1.88, 6.81, 13.138], [2.507, 12.713, 13.138], [-0.627, 13.167, 13.138], [-4.388, 10.442, 13.138], [1.88, 1.362, 11.584], [-1.88, 14.983, 11.584], [2.507, 4.54, 11.584], [-0.627, 4.994, 11.584], [6.268, 7.264, 11.584], [3.134, 7.718, 11.584], [0.0, 8.172, 11.584], [-3.134, 8.626, 11.584], [3.761, 10.896, 11.584], [0.627, 11.35, 11.584], [-2.507, 11.805, 11.584], [-6.268, 9.08, 11.584], [0.0, 0.0, 10.034], [3.761, 2.724, 10.034], [0.627, 3.178, 10.034], [-2.507, 3.632, 10.034], [4.388, 5.902, 10.034], [1.254, 6.356, 10.034], [-1.88, 6.81, 10.034], [-5.015, 7.264, 10.034], [1.88, 9.534, 10.034], [-1.254, 9.988, 10.034], [-4.388, 10.442, 10.034], [-0.627, 13.167, 10.034], [-1.88, 14.983, 8.424], [1.88, 1.362, 8.424], [6.268, 7.264, 8.424], [3.134, 7.718, 8.424], [2.507, 4.54, 8.424], [-0.627, 4.994, 8.424], [3.761, 10.896, 8.424], [0.627, 11.35, 8.424], [0.0, 8.172, 8.424], [-3.134, 8.626, 8.424], [-6.268, 9.08, 8.424], [-2.507, 11.805, 8.424], [3.761, 2.724, 7.056], [7.522, 5.448, 7.056], [4.388, 5.902, 7.056], [1.254, 6.356, 7.056], [0.627, 3.178, 7.056], [5.015, 9.08, 7.056], [1.88, 9.534, 7.056], [-1.254, 9.988, 7.056], [-1.88, 6.81, 7.056], [-5.015, 7.264, 7.056], [-0.627, 13.167, 7.056], [-4.388, 10.442, 7.056]]}}], "notes_on_the_results": {"notes": ["in the first cell, the atoms of the sheet's lowest plane lie from 1.41 to 2.32 Å over the contact's top plane, and the barriers are means over places that differ by up to 0.33 eV", "in the second cell, the atoms of the sheet's lowest plane lie from 1.45 to 2.30 Å over the contact's top plane, and the barriers are means over places that differ by up to 0.33 eV", "in the slab's own method the sheet's conduction edge lies at −0.10 eV from the Fermi level, so with 0.1 eV of smearing electrons enter that band and hold the Fermi level there; the electron barrier uses HSE06's edge with its spin–orbit shift, which lies at +0.26 eV from that one", "a bond in the sheet has changed by over 10%, so the barriers only say where the free sheet's edges would lie"]}, "run_times": ["starting structure from the learned potential PET-MAD, 2 runs (120 to 132 atoms): 82 to 111 s each on 16 vCPUs (AMD EPYC).", "r²SCAN+rVV10 relaxation in our DFT code, 6 runs (120 to 132 atoms): 3,104 to 5,608 s each on 60 vCPUs (AMD EPYC, Intel Xeon).", "r²SCAN+rVV10 single point in our DFT code, 2 runs (120 to 132 atoms): 307 to 349 s each on 60 vCPUs (AMD EPYC, Intel Xeon).", "r²SCAN+rVV10 single points on the whole and its two parts in our DFT code, 2 runs (120 to 132 atoms): 260 to 298 s each on 60 vCPUs (AMD EPYC)."]}